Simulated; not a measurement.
{"formula": "TmIn3", "space_group": "Pm-3m", "property": "relaxed structure and ground state", "method": {"name": "PBEsol", "program": "VASP 6.6.1", "in_general": "The crystal is relaxed with density functional theory in VASP, a plane-wave PAW code, using PBEsol, a GGA functional, with spin. DFT starts from a learned potential's guess (PET-MAD or PET-OMat) where that lies near the starting structure, and from the starting structure too where the guess goes far. A few collinear magnetic orders are tried wherever a moment survives, and the relaxation keeps the starting symmetry unless such an order lowers it. All this is at 0 K, for perfectly ordered crystals, without zero-point energy, spin–orbit coupling, a Hubbard U or long-range dispersion forces. VASP gives the energies, forces and stresses, and our own optimiser moves the atoms and the cell, with the stress corrected for the finite cutoff.", "caveats": ["Holding 4f in the core can leave false steps in formation energy against La and Lu, which keep it in the valence. We haven't measured them in PBEsol. A frozen 4f shell overstates the lanthanides' contraction. In our r²SCAN tests against measured cells, insulators' volumes were typically 2% too large with Pr or Nd and 1 to 2% too small with Dy to Tm, against 0.5% too large with Y, La or Lu.", "Our PAW files hold the 4f electrons of Tm in the core, as those of a trivalent ion, so its 4f moments and levels are left out unless a method treats that shell by name."]}, "notes": ["Tm is calculated as trivalent, with its 4f electrons held in the core, so their moment and levels are left out.", "Holding 4f in the core can leave false steps in formation energy against La and Lu, which keep it in the valence. We haven't measured them in PBEsol. A frozen 4f shell overstates the lanthanides' contraction. In our r²SCAN tests against measured cells, insulators' volumes were typically 2% too large with Pr or Nd and 1 to 2% too small with Dy to Tm, against 0.5% too large with Y, La or Lu."], "values": {"volume_Å3_per_atom": 23.27, "density_g_per_cm3": 9.16, "formation_energy_eV_per_atom": -0.429, "band_gap_eV": 0.0, "magnetic_order_without_4f_moments": "none"}, "structure": {"cell": {"a": 4.532}, "sites": [["Tm", "1a", 0, 0, 0], ["In", "3c", 0, 0.5, 0.5]], "relaxed_in": "PBEsol", "starting_structure": "a measured one from the Crystallography Open Database", "before_relaxation": {"space_group": "Pm-3m", "cell": {"a": 4.549}, "sites": [["Tm", "1a", 0, 0, 0], ["In", "3c", 0, 0.5, 0.5]]}}, "measured": ["Measured at an unlisted temperature: a = 4.549 Å (Yatsenko et al., Journal of the Less-Common Metals 90, 95, 1983; COD 1539395). The relaxed volume is 1.1% smaller."], "notes_on_the_results": {"notes": ["Relaxed TmIn₃: space group Pm-3m, 4 atoms in the primitive cell, 23.27 Å³ per atom, 9.16 g/cm³", "Neighbours: Tm has 12 In at 3.20 Å [cuboctahedron]. In has 4 Tm at 3.20 Å and 8 In at 3.20 Å [cuboctahedron].", "Formation energy: −0.429 eV per atom, from hcp Tm (space group P6_3/mmc) and tetragonal In (space group I4/mmm).", "Magnetism: no moments survive from a start with parallel spins. Tm's 4f moment is left out, since its 4f electrons are held in the core.", "Band gap (PBEsol): none, so it is a metal. The density of states at the Fermi level, averaged over about 0.1 eV, is 0.49 per eV per atom."]}, "run_times": {"this_calculation": ["VASP, PBEsol single point (4 atoms, 54 k-points, spin-polarised, light settings): 15 s on 16 vCPUs (AMD EPYC).", "The learned potential PET-OMat, finite-difference Hessian to precondition DFT's relaxation, 2 runs (4 atoms): 9 s each on 4 vCPUs (AMD EPYC).", "VASP, PBEsol relaxation, 2 runs (4 atoms, 3 steps): 33 s (256 k-points) and 52 s (1,372 k-points) on 16 vCPUs (AMD EPYC).", "VASP, PBEsol single point with band energies (4 atoms, 500 k-points, bands at 55 k-points): 20 s on 16 vCPUs (AMD EPYC).", "Together these used 33 vCPU-minutes."]}}